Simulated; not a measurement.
{"formula": "CeHf7O16", "space_group": "P1", "property": "surface energy and band edges", "of": {"face": "(0 1 0)", "terminations": ["half a plane of O, with O at 0.20 Å, O at 0.38 Å and O at 0.49 Å beneath it as cut", "half a plane of O, with 2 O at 0.81 Å beneath it as cut"]}, "method": {"name": "r²SCAN on a slab", "program": "dft"}, "notes": ["The cut leaves half of one plane on each side, and a face that ends in a whole plane can have very different values.", "The cut breaks 14.2 Hf–O (2.05 to 2.20 Å) and 2.2 Ce–O (2.40 Å) bonds per nm², for the two new faces together.", "The slab's two sides differ, so its energy and stress are their means, and any pair of numbers is in the order of the terminations.", "The slab is bare and stoichiometric. A learned potential (PET-OMat) chose its cut.", "The values leave out spin–orbit coupling.", "The remaining notes are on the crystal's structure and ground state.", "The gap in r²SCAN is typically 20 to 30% too narrow, by our tests.", "With spin–orbit coupling a gap in r²SCAN is usually too narrow, so it needn't be nearer the real one than the gap without."], "caution": "Some of these results are doubtful; see the notes after them.", "values": {"mean_surface_energy_J_per_m2": null, "ionisation_energy_eV": null, "electron_affinity_eV": null}, "structure": {"cell": {"a": 7.175, "b": 7.263, "c": 7.323, "alpha": 60.39, "beta": 60.82, "gamma": 89.68}, "sites": [["Ce", "1a", 0.0023, 0.0022, -0.0019], ["Hf", "1a", 0.0262, 0.5426, 0.9484], ["Hf", "1a", 0.0468, 0.026, 0.4463], ["Hf", "1a", 0.4942, 0.0048, 0.5104], ["Hf", "1a", 0.5095, 0.4938, 0.0093], ["Hf", "1a", 0.522, 0.0413, 0.9453], ["Hf", "1a", 0.5367, 0.5188, 0.4494], ["Hf", "1a", 0.9918, 0.5157, 0.5098], ["O", "1a", 0.0025, 0.3403, 0.8346], ["O", "1a", 0.1247, 0.8931, 0.7357], ["O", "1a", 0.1734, 0.8742, 0.2228], ["O", "1a", 0.1776, 0.3576, 0.1166], ["O", "1a", 0.3072, 0.4824, 0.3537], ["O", "1a", 0.3712, 0.6757, 0.6178], ["O", "1a", 0.4018, 0.1703, 0.697], ["O", "1a", 0.4065, 0.116, 0.2439], ["O", "1a", 0.4896, 0.8112, 0.8515], ["O", "1a", 0.6162, 0.3974, 0.7494], ["O", "1a", 0.6561, 0.8439, 0.1289], ["O", "1a", 0.6726, 0.3887, 0.2016], ["O", "1a", 0.8153, 0.0088, 0.3499], ["O", "1a", 0.8731, 0.1701, 0.6353], ["O", "1a", 0.8761, 0.6771, 0.7083], ["O", "1a", 0.8963, 0.6036, 0.2544]], "relaxed_in": "r²SCAN", "starting_structure": "an ordered model of a disordered alloy, made by putting other elements into a structure from the Materials Project or the Crystallography Open Database and relaxing it with the learned potential PET-OMat", "slab": {"atoms": 144, "thickness_A": 18.0, "surface_cell": {"a": 7.32, "b": 12.53, "gamma": 91.5}}}, "ground_state": {"method": "r²SCAN", "program": "dft", "energy_above_hull_meV_per_atom": 44, "magnetic_order": "none"}, "notes_on_the_results": {"notes": ["As cut, the slab has an electric field inside, from a polar cut or from charge that passes between its sides, and it wasn't relaxed. Another termination of this face needn't have one. Such a field tilts a slab's levels, and makes its energy depend on its thickness. So its figures are unreliable, and none is given as a value.", "The remaining notes are on the crystal's structure and ground state.", "The ground state's band edges weren't searched for again with spin–orbit coupling, so its gap with that may be too wide."], "on_the_method": {"known_error": "None applies, since it gives no value."}}, "run_times": {"this_property": ["The learned potential PET-OMat, first guess at the structure, which DFT may not use (24 atoms): 14 s on 4 vCPUs (AMD EPYC).", "The learned potential PET-OMat, screening and relaxations of candidate slabs, 4 runs (at most 128 atoms): from 2.9 min (1 face) to 6.3 min (13 faces) on 16 vCPUs (AMD EPYC), summing to 16 min.", "r²SCAN single point, 29 runs: from 44 s (48 atoms, 24 k-points) to 74 min (144 atoms, 6 k-points, cell with vacuum) on 16 vCPUs, summing to 11 h.", "r²SCAN single point, 4 runs (24 atoms): from 42 s (36 k-points) to 70 s (45 k-points) on 4 vCPUs (AMD EPYC), summing to 4.0 min.", "r²SCAN single point, 8 runs (144 atoms, cell with vacuum): from 74 min (6 k-points) to 2.4 h (40 k-points) on 32 vCPUs, summing to 15 h.", "r²SCAN single point, with its SCF unconverged, 2 runs (144 atoms, 6 k-points, cell with vacuum): 46 to 58 min each on 16 vCPUs (AMD EPYC).", "r²SCAN relaxation in a fixed cell, 4 runs (6 k-points, cell with vacuum): from 28 min (96 atoms, 8 steps) to 2.3 h (144 atoms, 9 steps) on 16 vCPUs (AMD EPYC), summing to 4.9 h.", "r²SCAN single point with band energies, 2 runs (144 atoms, bands at 17 k-points, cell with vacuum): 43 min (6 k-points) and 1.7 h (12 k-points) on 16 vCPUs (AMD EPYC).", "r²SCAN single point with band energies, 2 runs (24 atoms, bands at 1 k-point): 43 s (3×3×3 k-mesh) and 64 s (36 k-points) on 4 vCPUs (AMD EPYC).", "HSE06 single point with band energies (24 atoms, 36 k-points, bands at 1 k-point): 4.9 min on 16 vCPUs (Intel Xeon).", "HSE06 single point (96 atoms, 2 k-points, cell with vacuum): 80 min on 16 vCPUs (AMD EPYC).", "HSE06 single point (96 atoms, 6 k-points, cell with vacuum): 3.6 h on 32 vCPUs (AMD EPYC).", "Together these used 944 vCPU-hours.", "These runs were for 9 cuts of its faces together."]}}